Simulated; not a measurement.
{"formula": "In3GaP4", "space_group": "P-43m", "property": "point defect", "of": {"defect": "Ga vacancy"}, "method": {"name": "r²SCAN supercell at one k-point, searched from several starting structures in PBEsol, corrected for its size, and set against HSE06's band edges", "program": "VASP 6.6.1, with our DFT code for the band edges and the permittivity, and pydefect 0.10.1 for the correction", "known_error": "This sort of defect wasn't checked systematically, but donors' levels deeper than 0.1 eV were 0.4 eV from measured ones on average, and anion vacancies' 0.6 eV; formation energies were 0.5 eV off for Schottky and Frenkel pairs, nearly all in halides, and a like calculation of neutral oxygen vacancies was 0.8 eV off."}, "notes": ["The remaining notes are on the crystal's structure and ground state.", "The gap in r²SCAN is typically 20 to 30% too narrow, by our tests."], "caution": "Some of these results are doubtful; see the notes after them.", "structure": {"cell": {"a": 5.792}, "sites": [["In", "3c", 0, 0.5, 0.5], ["Ga", "1a", 0, 0, 0], ["P", "4e", 0.2388, 0.2388, 0.2388]], "relaxed_in": "r²SCAN", "starting_structure": "a calculated one from the Alexandria database"}, "values": {"host_band_gap_eV": 1.57, "stable_charges": [3, 1, -3], "transition_levels": [{"charges": "+3/+1", "above_valence_band_eV": 0.23, "below_conduction_band_eV": 1.34}, {"charges": "+1/-3", "above_valence_band_eV": 1.04, "below_conduction_band_eV": 0.53}], "formation_energy_with_fermi_level_at_valence_band_top_eV": {"+3": 1.35, "+2": 1.83, "+1": 1.8, "0": 2.97, "-1": 4.27, "-2": 5.07, "-3": 5.98}, "formation_energy_with_fermi_level_in_mid_gap_eV": 2.59, "growth_for_these_energies": {"favours_the_defect": "most", "chemical_potentials_from_elements_at_0_K_eV": {"Ga": -1.05}, "in_equilibrium_with": ["the phases into which the crystal would decompose, in its place", "elemental P", "solid GaP from the Materials Project"]}, "opposite_growth": {"chemical_potentials_from_elements_at_0_K_eV": {"Ga": -0.3}, "in_equilibrium_with": ["the phases into which the crystal would decompose, in its place", "elemental In", "solid GaP from the Materials Project", "solid InP from the Materials Project"], "adds_to_formation_energy_eV": 0.76}, "capture_of_a_carrier": {"charge_before": -3, "captures": "hole", "zero_phonon_line_eV": 0.91, "relaxation_energy_eV": 0.14, "mean_phonon_energy_meV": 19, "huang_rhys_factor": null, "classical_barrier_to_nonradiative_capture_eV": null, "emission_peak_if_radiative_eV": 0.77, "emission_width_at_300_K_eV": 0.2}}, "ground_state": {"method": "r²SCAN", "program": "our DFT code", "energy_above_hull_meV_per_atom": 19, "magnetic_order": "none"}, "notes_on_the_results": {"notes": ["Charges from +3 to −3 were calculated, in a supercell of 48 atoms whose images lie 10.0 Å apart. There, at one mean-value k-point, away from Γ, VASP relaxed 36 defect structures with PBEsol, and then, with r²SCAN, the best at each charge that the defect held. A relaxation stops, often at its first step in the second functional, once it is predicted to gain under 4 meV more in the first or 8 meV in the second, and that gain is counted. One that runs out of steps may have up to 50 meV left. The size correction (after Kumagai and Oba) uses a static permittivity of 12.5.", "Aligned by the mean electrostatic potential, HSE06's valence-band top lies 0.24 eV below r²SCAN's, and its conduction-band bottom 0.11 eV above r²SCAN's, whose gap is 1.22 eV with the supercell's settings. Unless it is said below, a deep level stays put while those edges move, so its depth changes by that edge's shift.", "The level (+3/+1) takes more than one electron at once (negative U), and there the charge +2 lies 0.25 eV higher. The level (+1/−3) takes more than one electron at once (negative U), and there the charge 0 lies 0.12 eV higher, −1 lies 0.37 eV higher and −2 lies 0.13 eV higher.", "At a charge of −3, its 4 nearest P (at first 2.40 Å away) move about 0.1 Å inwards. At a charge of +1, one P atom nearby moves 2.5 Å, into the empty site, and then has 3 P at 2.27 Å. At a charge of +3, one P atom nearby moves 2.4 Å, into the empty site, and then has 3 P at 2.26 Å.", "At a charge of −1 it or the atoms near it can rearrange, but the best such structure that was found misses being stable by 0.37 eV where it comes nearest: one P atom nearby moves 2.4 Å, into the empty site, and then has 3 P at 2.26 to 2.29 Å.", "These energies put the crystal 19 meV per atom above its competing phases of other formulas, which is within the functional's error, so it is taken as level with them, which narrows the chemical potentials' range or fixes them.", "At a charge of −3 the defect can capture a hole from the valence-band top, which frees 0.91 eV. The atoms then move, by 2.4 amu^½ Å in mass-weighted distance, and give 0.14 eV to phonons, so the emission peaks at 0.77 eV. Of that relaxation, 0.05 eV is the correction for the cell's size, mostly for the ions' polarisation beyond it. The motion and its forces are only those within the cell. By the forces that set off that motion, the phonons' mean energy is 19 meV. That makes the band 0.12 eV wide at half its height in the cold, and 0.20 eV at 300 K. The classical barrier to capture and the Huang–Rhys factor are too sensitive to the small forces that were left on the initial structure to be given. Any error in HSE06's gap passes into these energies. This capture is at the level (−2/−3), 0.91 eV above the valence-band top and 0.66 eV below the conduction-band bottom. That isn't among the levels above, since the state at a charge of −2 misses being stable by 0.13 eV where it comes nearest. In that state, with one unpaired electron and 38% of the atoms' spin on one P, its 4 nearest P (at first 2.40 Å away) move about 0.1 Å inwards. Stiff modes rule the phonons' mean energy, so a Huang–Rhys factor made from it would be a lower bound. In our tests in GaN, this method's emission peaks were 0.15 to 0.9 eV too low.", "At a charge of −1 or above, the vacancy's holes can bond the anions around it in many ways. So further starting structures brought those anions together, or moved one towards the empty site. The most promising new structures, if any, were also relaxed in r²SCAN, and count where it finds them clearly lower. A still lower one isn't ruled out. That near the valence-band top, and at so high a charge, (+3/+1) may not lie in the gap at all, given the error of the correction for the cell's size.", "The size correction reaches 1.7 eV, so the energy at a charge of −3 is less sure. The level (+3/+1) lies inside r²SCAN's own valence band, and would leave the gap if it moved with that edge to HSE06's. At a charge of +1 and +3 it has in effect become P on Ga's site beside a vacancy of P. No barrier to that change was calculated, so a plain vacancy may persist, with other levels. Only the nearest neighbours are listed, so longer bonds may be left out."]}, "run_times": {"this_property": ["Our DFT code, r²SCAN single point (8 atoms, 54 k-points): 4 s on 4 vCPUs (Intel Xeon 6975P-C).", "Our DFT code, HSE06 single point with band energies (8 atoms, 5×5×5 k-mesh, bands at 2 k-points): 37 s on 16 vCPUs (AMD EPYC).", "Our DFT code, r²SCAN single point with band energies (8 atoms, 5×5×5 k-mesh, bands at 4 k-points): 7 s on 4 vCPUs (AMD EPYC).", "Our DFT code, r²SCAN DFPT Γ-point phonons, permittivity and Born charges with their ground state (8 atoms, 108 k-points, 500-point k-mesh for the density and further k-points of its own for the field's response): 28 s on 16 vCPUs (AMD EPYC).", "pydefect, finite-size charge corrections, 42 runs: 2 to 3 s each on 4 vCPUs, summing to 85 s.", "Its runs, timed or not, include those on the perfect crystal, and any on an element, but not those behind its hull of competing phases."]}}